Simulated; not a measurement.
{"property": "capture of carriers at a defect's level", "host": "monoclinic HfO₂", "formula": "HfO2", "space_group": "P2_1/c", "defect": "Sn on a site of Hf next to W on a site of Hf", "symbol": "Sn_Hf–W_Hf", "level": "(+2/+1)", "series": ["Capture at the levels of Sn_Hf–W_Hf in monoclinic HfO₂", "Capture at the (+2/+1) level of Sn_Hf in monoclinic HfO₂, alone and with a neighbouring defect", "Capture at the (+2/+1) level of W_Hf in monoclinic HfO₂, alone and with a neighbouring defect"], "method": "Every value is calculated by DFT, and not measured, in our plane-wave PAW DFT code. Each is under its method's name: the screened hybrid HSE06; DD-r²SCAN, which is r²SCAN with a share of 1/ε∞ = 0.22 of unscreened exact exchange; the middle-range hybrid HISS; or plain r²SCAN, whose gap is too narrow. The cell has 144 sites, on r²SCAN's lattice, with one mean-value k-point and smooth cutoffs centred on 510 eV (HSE06 and HISS) and 540 eV (DD-r²SCAN and r²SCAN). Each charge's start came from a search of many sites, shapes and spins in r²SCAN and HSE06, on an earlier build. HSE06 relaxed those starts. To find two states that a downhill path joins, one charge's structure is then given the other charge and relaxed. Each method relaxed both states at those spins, and followed each along the line through the minima, with closed shells kept unpolarised. Lower electronic states were searched for at both minima's structures, and not at the other points. The points take a looser SCF tolerance than the default, which moved a test's energy by under 0.2 meV. Where the carrier leaves its orbital on the defect, the difference of the two curves is extended as a straight line. Levels have Kumagai and Oba's correction (Phys. Rev. B 89, 195205), and count from that method's own band edges. The ions beyond the cell are added, as a second vibration that a point charge displaces, to the relaxation energies, Huang–Rhys factors, light, barriers and cross-sections. Cross-sections follow Alkauskas, Yan and Van de Walle (Phys. Rev. B 90, 075202), on each method's anharmonic curves. All take HSE06's electron–phonon coupling with the bands within 26 meV of the edge, uncorrected for the cell's charge, and a point charge's Sommerfeld factor at HSE06's harmonic mean mass. That analysis is by our own code. There is no spin–orbit coupling, dispersion term, vibrational entropy or narrowing of the gap by vibrations.", "lab_check": {"result": "This kind missed most of the marks that were set before it was compared with measurements. Only its levels passed. The figures are HSE06's, mostly for Si, Ge and GaN, and no gate oxide or silicon nitride was checked.", "levels": "Passed in HSE06 and DD-r²SCAN, and missed in the other two. 55 of 57 were found, and missed by 0.13 eV on average (10% of the gap), and by up to 0.67. DD-r²SCAN's missed by 0.13, HISS's by 0.18 and r²SCAN's by 0.28. Differences within a host missed by 0.14 eV, which is 90% of their mean size, though those over 0.2 eV had the right sign in 93% of pairs. The only three in oxides (Ga₂O₃ and ZnO) were all about 0.4 eV too shallow (34 to 71% of their depth). HSE06's gaps of GaN and AlN are 8% too narrow, and the other hybrids' 5 to 16% too wide. Oxides' gaps may be further off.", "relaxation_energies": "Missed. 20 were too large by 0.17 eV on average (53% of the measured mean), as an offset and not a factor, and the other hybrids' were larger still. In GaN about 0.07 eV of that comes from how the measured ones are defined. Changes within a host were good to 28%, and those over 0.1 eV had the right sign in 96% of pairs. Ten phonon energies were 37% too low, largely as they leave out the ions beyond the cell.", "light": "Missed. All 16 energies were too low, by 0.45 eV on average (17%; DD-r²SCAN's missed by 12% and HISS's by 11%) and by up to 1.3 in ZnO, though changes over 0.2 eV within a host all had the right sign. Ten widths in GaN were within 11% on average, but their order was unreliable.", "cross_sections": "Missed badly. 30 of 44 got a value. The 16 that release under three times their relaxation energy were off by a median factor of 10, and by up to 10⁵. The other 14 were off by a median factor of about 6,000, and by up to 10¹⁰ or more, nearly all too low, as were all 7 at attractive centres.", "barriers": "Missed. The cross-sections' own had a value for only 11, which missed by 0.02 eV on average, or as much as their size. Of the 16 classical barriers on the curves, 8 were under 0.1 eV, and the rest were 0.12 to 2.3 eV. So a high barrier or a small cross-section here doesn't show that the real capture is slow."}, "known_error": "A random sample, of 69 levels of 25 defects, was repeated in HSE06 in a cell about twice as large, at one k-point. In gaps over 2 eV the levels moved by 0.3% of the gap on average, the relaxation energies by 1.5% of their mean and the barriers by 5% of theirs. In narrower gaps those were 1.3%, 7% and 27%, the last mostly in a few cases. Cross-sections typically moved under twofold, but at worst by over 10⁵ (in Ge). By the later, fuller set of those repeats, about one in nine distances between the minima, and one in seven Huang–Rhys factors, moved by 10% or more. Searching 26 crossings in all coordinates changed their barriers by about 20% of their mean, and lowered 5 by over 0.1 eV. In a small cell, VASP's HSE06 repeated 172 sums of the two relaxation energies to 0.3% of their mean in the wider gaps, and to 0.5% in the narrower. In one more it ended in another electronic state, and was 55% higher. A barrier that rests on an extended curve is rough. Searching 61 defects again, with three times the random moves, found a lower state at 7 of their 183 stable charges (4%).", "definitions": "Q is the mass-weighted distance along the straight line from the higher charge's minimum (x = 0) to the lower's (x = 1). A charge's relaxation energy is its energy at the other's structure above its own minimum. Its phonon energy is from the cell's curvature along Q about that minimum, and its Huang–Rhys factor counts the phonons in its relaxation. A barrier on the curves is the least classical energy at which the two states meet, with the carrier at its band's edge. Tunnelling or a crossing off the line can make a real activation energy far lower, and a repulsive centre's field adds to it. Marcus's is (released − λ)²/4λ, for the mean relaxation energy λ, where the two are within twofold. A capture is inverted if it releases more than the final charge's relaxation energy. Light's energies are vertical ones, between the level and that band's edge. They're given where they lie in the gap and both charges keep the carrier on the defect, and don't show that it glows. A width is at half height, for a Gaussian. It takes one vibration along the line for all those in the cell, and so is narrower than they would give wherever soft and stiff ones both take part. A cross-section is for direct capture by many phonons alone, into one final structure, and is the coefficient over √(3kT/m), with the density-of-states mass. It leaves out capture through excited or hydrogen-like states, other vibrations, Auger capture and light, so a real one can be far larger. The carrier is taken to be in its band, though many oxides trap holes by themselves. A host's atom between the sites, with an empty site beside it, has sometimes just swung aside by about 1 Å, with its bonds whole. A small v is a vacancy.", "notes_with_values_in_HSE06_unless_they_name_another_method": ["In this host HSE06 traps a hole with no defect, about 0.11 eV from its band's edge. So a defect binds one only by as much as its level is deeper than that."], "band_gap_eV": {"HSE06": 5.72, "DD-r²SCAN": 6.58, "HISS": 6.58, "r²SCAN": 4.59}, "level_above_valence_band_eV": {"HSE06": 2.94, "DD-r²SCAN": 3.27, "HISS": 3.29, "r²SCAN": 2.33}, "distance_between_the_minima_u½Å": {"HSE06": 2.02, "DD-r²SCAN": 2.04, "HISS": 1.97, "r²SCAN": 1.97}, "longest_move_of_an_atom_Å": {"HSE06": 0.17, "DD-r²SCAN": 0.17, "HISS": 0.17, "r²SCAN": 0.17}, "part_of_each_relaxation_energy_from_ions_beyond_the_cell_eV": 0.28, "states": [{"charge": 2, "net_spin_μB": 0, "structure_in_HSE06": "One Sn lies on a 7-fold site of Hf, with 6 O at 2.00 to 2.15 Å. One W lies on a 7-fold site of Hf, with 7 O at 1.85 to 2.24 Å. Those two atoms are 3.54 Å apart.", "relaxation_energy_eV": {"HSE06": 0.95, "DD-r²SCAN": 0.99, "HISS": 1.03, "r²SCAN": 0.87}, "phonon_energy_meV": {"HSE06": 38, "DD-r²SCAN": 39, "HISS": 42, "r²SCAN": 37}, "Huang_Rhys_factor": {"HSE06": 21.0, "DD-r²SCAN": 21.0, "HISS": 21.0, "r²SCAN": 19.0}}, {"charge": 1, "net_spin_μB": 1, "structure_in_HSE06": "One Sn lies on a 7-fold site of Hf, with 7 O at 2.02 to 2.44 Å. One W lies on a 7-fold site of Hf, with 7 O at 1.91 to 2.22 Å. Those two atoms are 3.46 Å apart.", "relaxation_energy_eV": {"HSE06": 0.99, "DD-r²SCAN": 1.04, "HISS": 1.08, "r²SCAN": 0.91}, "phonon_energy_meV": {"HSE06": 38, "DD-r²SCAN": 38, "HISS": 41, "r²SCAN": 37}, "Huang_Rhys_factor": {"HSE06": 22.0, "DD-r²SCAN": 23.0, "HISS": 23.0, "r²SCAN": 21.0}}], "electron_capture": {"reaction": "Sn_Hf–W_Hf(+2) + e⁻ → Sn_Hf–W_Hf(+1)", "centre": "attractive", "energy_released_eV": {"HSE06": 2.78, "DD-r²SCAN": 3.31, "HISS": 3.29, "r²SCAN": 2.26}, "barrier_rests_on_an_extended_curve_in": "DD-r²SCAN and r²SCAN", "Marcus's_barrier_eV": {"HSE06": 0.85, "DD-r²SCAN": 1.3, "HISS": 1.19, "r²SCAN": 0.53}, "emitted_light_eV": {"HSE06": 1.79, "DD-r²SCAN": 2.27, "HISS": 2.21, "r²SCAN": 1.35}, "its_width_at_0_K_eV": {"HSE06": 0.53, "DD-r²SCAN": 0.55, "HISS": 0.56, "r²SCAN": 0.51}, "absorbed_light_that_frees_the_carrier_eV": {"HSE06": 3.73, "DD-r²SCAN": 4.29, "HISS": 4.32, "r²SCAN": 3.13}, "doubts_on_the_cross_section": "An attractive centre often captures much faster through its hydrogen-like states.", "direct_multiphonon_cross_section_at_300_K_cm²": {"HSE06": 1.9e-21, "DD-r²SCAN": "under 1e-24", "HISS": 6.2e-24, "r²SCAN": 5.8e-19}, "in_HSE06": {"coupling_eV_per_u½Å": 0.01, "coupling_taken_at": "Sn_Hf–W_Hf(+1)", "Sommerfeld_factor_at_300_K": 21.0, "coefficient_at_300_K_cm³_per_s": 1.8e-14, "cross_section_cm²": {"150 K": 3.5e-22, "450 K": 1.6e-20}, "its_activation_energy_near_300_K_eV": 0.11}}, "hole_capture": {"reaction": "Sn_Hf–W_Hf(+1) + h⁺ → Sn_Hf–W_Hf(+2)", "centre": "repulsive", "energy_released_eV": {"HSE06": 2.94, "DD-r²SCAN": 3.27, "HISS": 3.29, "r²SCAN": 2.33}, "Marcus's_barrier_eV": {"HSE06": 1.0, "DD-r²SCAN": 1.26, "HISS": 1.19, "r²SCAN": 0.58}, "emitted_light_eV": {"HSE06": 1.99, "DD-r²SCAN": 2.29, "HISS": 2.26, "r²SCAN": 1.46}, "its_width_at_0_K_eV": {"HSE06": 0.51, "DD-r²SCAN": 0.52, "HISS": 0.53, "r²SCAN": 0.49}, "absorbed_light_that_frees_the_carrier_eV": {"HSE06": 3.93, "DD-r²SCAN": 4.31, "HISS": 4.36, "r²SCAN": 3.24}, "doubts_on_the_cross_section": "In HSE06 the capture releases over three times its relaxation energy, where one vibration gives far too little, and other routes usually take over.", "direct_multiphonon_cross_section_at_300_K_cm²": {"HSE06": "under 1e-24", "DD-r²SCAN": "under 1e-24", "HISS": "under 1e-24", "r²SCAN": "under 1e-24"}, "in_HSE06": {"coupling_eV_per_u½Å": 0.0046, "coupling_taken_at": "Sn_Hf–W_Hf(+2)", "Sommerfeld_factor_at_300_K": 0.0014}}, "agreement_between_methods": {"the_level_lies": {"in the gap's upper half": "HSE06 and r²SCAN", "in the gap's lower half": "DD-r²SCAN and HISS"}, "the_lower_barrier_on_the_curves_is": {"the electron's": "HSE06, DD-r²SCAN, HISS and r²SCAN"}, "the_electron's_capture_is": {"inverted": "HSE06, DD-r²SCAN, HISS and r²SCAN"}, "the_hole's_capture_is": {"inverted": "HSE06, DD-r²SCAN, HISS and r²SCAN"}, "range_of_λ_among_the_hybrids_as_percent_of_its_mean": 8}, "atoms_in_HSE06": {"orbital_that_takes_the_carrier": "By Löwdin's projections at x = 0.5 and one k-point, which can make like atoms differ, it has 67% on W1 (mostly d), and 1% on the half of the atoms that is furthest from the defect.", "bonds_and_near_distances_that_change_most_Å_from_+2_to_+1": ["O3–Sn1 2.656 → 2.443", "O4–Hf3 2.422 → 2.283", "O4–W1 1.950 → 2.083", "O3–W1 1.912 → 2.011", "Hf2–O2 2.216 → 2.120", "Hf1–O1 2.264 → 2.183"], "columns": "atom | place at x = 0, in Å from the defect's middle | move to x = 1, in Å | moments at x = 0 and 1, in μB | Bader charges likewise", "nearest_atoms": ["Sn1 | -0.18 -1.10 1.38 | -0.03 0.03 -0.05 | 0.00 0.01 | 2.62 2.62", "W1 | 0.18 1.10 -1.38 | 0.01 0.00 0.04 | 0.00 0.76 | 3.23 2.89", "O2 | 1.73 2.16 -1.06 | 0.05 0.07 0.00 | 0.00 0.03 | -1.25 -1.29", "O4 | -0.40 2.48 -2.62 | 0.02 0.09 -0.07 | 0.00 0.03 | -1.30 -1.35", "O5 | 1.53 -2.10 1.57 | -0.02 0.01 -0.01 | 0.00 0.00 | -1.34 -1.34", "O7 | -0.92 -2.33 -0.11 | 0.01 -0.07 0.00 | 0.00 0.00 | -1.37 -1.37", "O8 | 0.56 -0.33 3.15 | -0.01 0.00 -0.02 | 0.00 0.00 | -1.35 -1.35", "O9 | -1.75 0.06 2.14 | -0.02 0.01 0.04 | 0.00 0.00 | -1.38 -1.39", "O10 | -1.30 -2.57 2.48 | 0.00 0.00 -0.01 | 0.00 0.00 | -1.39 -1.39", "O11 | -0.86 0.12 -2.99 | -0.03 0.02 0.04 | 0.00 0.01 | -1.34 -1.35", "O12 | -0.84 2.67 -0.15 | -0.01 -0.01 -0.01 | 0.00 0.01 | -1.37 -1.38", "Hf1 | 0.62 -1.04 -4.01 | 0.00 0.02 0.03 | 0.00 0.01 | 2.78 2.77", "Hf2 | 3.09 3.75 -1.80 | -0.02 -0.01 0.01 | 0.00 0.01 | 2.79 2.78", "Hf3 | 0.67 4.19 -3.97 | -0.02 -0.02 0.01 | 0.00 0.01 | 2.77 2.77"]}, "curves_in_HSE06": {"columns": "x | Q in u½Å | the cell's energy in eV above its own minimum, of Sn_Hf–W_Hf(+2) | of Sn_Hf–W_Hf(+1). Brackets mark a point that the curve leaves out, as one charge's electrons are changing their state there or before it, and a dash one that wasn't obtained.", "points": ["-1.76 | -3.54 | 2.623 | –", "-1.32 | -2.67 | 1.419 | (3.856)", "-0.89 | -1.80 | 0.616 | 2.624", "-0.45 | -0.91 | 0.150 | 1.516", "0.00 | 0.00 | 0.000 | 0.709", "0.25 | 0.50 | 0.044 | 0.396", "0.50 | 1.01 | 0.171 | 0.175", "0.75 | 1.51 | 0.379 | 0.043", "1.00 | 2.02 | 0.663 | 0.000", "1.45 | 2.92 | 1.359 | 0.139", "1.93 | 3.90 | 2.379 | 0.603", "2.42 | 4.88 | 3.692 | 1.410", "2.91 | 5.87 | 5.365 | 2.621"]}, "host_crystal": {"primitive_cell_Å": ["5.1136 0.0000 -0.0068", "0.0000 5.1816 0.0000", "-0.8647 0.0000 5.2237"], "supercell_matrix": [[-1, 2, -1], [1, 2, 1], [2, -1, -1]], "nearest_image_Å": 12.4, "means_over_directions_in_r²SCAN": {"optical_permittivity": 4.55, "static_permittivity": 17.6, "mean_longitudinal_optical_phonon_meV": 83}, "masses_of_one_band_and_valley_in_HSE06": {"electron": {"density_of_states": 1.6, "harmonic_mean": 1.3}, "hole": {"density_of_states": 3.1, "harmonic_mean": 2.7}}}, "run_times": ["HSE06 relaxation and search for lower electronic states in our DFT code, 3 runs (144 atoms): 34 to 50 s each on one H100.", "HSE06 in our DFT code: both charges' relaxations, the points of both curves, and the searches for lower electronic states (144 atoms): 314 s on one H100.", "HSE06 relaxation of the perfect supercell, and band edges in the primitive cell, in our DFT code (144 atoms): 19 s on one H200.", "HSE06 electron–phonon couplings with the band edges in our DFT code (144 atoms): 166 s on one H100.", "DD-r²SCAN in our DFT code: both charges' relaxations, the points of both curves, and the searches for lower electronic states (144 atoms): 372 s on one H100.", "DD-r²SCAN relaxation of the perfect supercell, and band edges in the primitive cell, in our DFT code (144 atoms): 17 s on one H200.", "HISS in our DFT code: both charges' relaxations, the points of both curves, and the searches for lower electronic states (144 atoms): 397 s on one H100.", "HISS relaxation of the perfect supercell, and band edges in the primitive cell, in our DFT code (144 atoms): 49 s on one H200.", "r²SCAN in our DFT code: both charges' relaxations, the points of both curves, and the searches for lower electronic states (144 atoms): 1,271 s on 32 vCPUs (Intel Xeon 6975P-C).", "r²SCAN relaxation of the perfect supercell, and band edges in the primitive cell, in our DFT code (144 atoms): 20 s on 32 vCPUs (AMD EPYC)."]}